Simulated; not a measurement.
{"formula": "Rb2PaF7", "space_group": "C2/c", "property": "dielectric response", "method": {"name": "r²SCAN perturbation theory, at 0 K", "program": "dft", "known_error": "In our tests against measurements, in r²SCAN, electronic permittivities under 5, in transition metals' compounds, were typically 10% off (4 crystals), and static ones under 20 were 4% off (85, mostly measured at room temperature), but no tested crystal had Pa or a heavier actinide."}, "notes": ["The indices and the reflectance, at normal incidence, hold well below the gap and above the vibrations, and the polarisability is by Clausius and Mossotti's relation. A single permittivity is a mean over directions, and the single index and the reflectance follow from the mean electronic permittivity. The principal indices are listed lowest first, and the birefringence is their spread.", "Tensors have x along a and y in the plane of a and b, and a Born tensor is that of the atom at its site's listed position, with a row for each direction of the field. An element's sites are numbered in the structure's order.", "The listed frequencies are harmonic, at Γ and transverse, with each degenerate set given once. Stability away from Γ wasn't calculated.", "The values leave out spin–orbit coupling.", "The remaining notes are on the crystal's structure and ground state.", "Few compounds of Pa have been made, so a missing competing phase is likelier than usual.", "Where empty 5f levels set the gap, that in r²SCAN can be far narrower than a hybrid functional's, and we haven't tested it against measurement.", "With spin–orbit coupling a gap in r²SCAN is usually too narrow, so it needn't be nearer the real one than the gap without."], "structure": {"cell": {"a": 14.114, "b": 6.972, "c": 8.208, "beta": 124.75}, "sites": [["Rb", "8f", 0.1723, 0.0093, 0.112], ["Pa", "4e", 0, 0.4733, 0.25], ["F", "4e", 0, 0.1563, 0.25], ["F", "8f", 0.073, 0.3712, 0.0798], ["F", "8f", 0.1102, 0.2864, 0.7911], ["F", "8f", 0.1713, 0.3821, 0.4872]], "relaxed_in": "r²SCAN", "starting_structure": "a measured one from the Crystallography Open Database"}, "values": {"static_permittivity": 10.8, "electronic_permittivity": 2.39, "ionic_permittivity": 8.45, "refractive_index": 1.55, "principal_refractive_indices": [1.537, 1.543, 1.557], "birefringence": 0.02, "reflectance_below_the_gap": 0.046, "electronic_polarisability_Å3_per_formula_unit": 12.5, "static_permittivity_tensor": [[12.6, 0, -3.3], [0, 6.73, 0], [-3.3, 0, 13.2]], "electronic_permittivity_tensor": [[2.4, 0, -0.02], [0, 2.36, 0], [-0.02, 0, 2.41]], "born_charges_e": [{"site": "Rb", "mean": 1.31, "tensor": [[1.28, -0.01, 0.09], [-0.02, 1.37, 0.03], [0.06, 0.08, 1.27]]}, {"site": "Pa", "mean": 5.84, "tensor": [[5.93, 0, -0.39], [0, 5.49, 0], [-0.3, 0, 6.09]]}, {"site": "F1", "mean": -1.18, "tensor": [[-0.71, 0, -0.04], [0, -1.99, 0], [-0.01, 0, -0.83]]}, {"site": "F2", "mean": -1.28, "tensor": [[-1.42, 0.23, 0.72], [0.2, -0.82, 0.11], [0.74, 0.07, -1.6]]}, {"site": "F3", "mean": -1.18, "tensor": [[-1.26, 0.69, -0.04], [0.66, -1.51, 0.17], [-0.04, 0.15, -0.78]]}, {"site": "F4", "mean": -1.18, "tensor": [[-1.21, 0.23, -0.55], [0.23, -0.79, 0.29], [-0.61, 0.28, -1.53]]}], "infrared_active_frequencies_cm-1": [55, 64, 68, 86, 93, 103, 104, 114, 124, 134, 172, 180, 190, 207, 233, 239, 251, 284, 288, 295, 346, 349, 363, 381, 396, 412, 541], "permittivity_that_each_adds": [1.72, 0.0, 0.02, 0.46, 1.11, 0.14, 1.54, 0.21, 0.85, 0.48, 0.26, 0.01, 0.06, 0.18, 0.08, 0.08, 0.07, 0.01, 0.02, 0.03, 0.29, 0.01, 0.12, 0.03, 0.29, 0.38, 0.0], "other_optical_frequencies_cm-1": [51, 54, 58, 69, 76, 78, 91, 93, 102, 119, 134, 151, 165, 175, 185, 195, 201, 240, 255, 266, 300, 321, 339, 368, 377, 379, 391, 399, 439, 528], "highest_polar_longitudinal_frequency_cm-1": 541}, "ground_state": {"method": "r²SCAN", "program": "dft", "energy_above_hull_meV_per_atom": 0, "magnetic_order": "none"}, "notes_on_the_results": {"notes": ["Of the 8.45 that the ions add to the mean permittivity, 1.72 comes from the vibration at 55 cm⁻¹ (kinetic energy 46% F and 45% Rb), 1.54 from that at 104 cm⁻¹ (66% F, 20% Rb and 14% Pa) and 1.11 from that at 93 cm⁻¹ (71% Rb and 29% F). The polar vibrations' mean frequency, weighted by what each adds and taken over inverse squares, is 90 cm⁻¹.", "The lowest optical vibration's kinetic energy is 61% F and 39% Rb, and the highest one's 100% F.", "The structure's symmetry forbids piezoelectricity."]}, "run_times": {"this_property": ["r²SCAN DFPT Γ-point phonons, permittivity and Born charges with their ground state (20 atoms, 30 k-points): 5.9 min on 16 vCPUs (AMD EPYC)."]}}